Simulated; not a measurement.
{"formula": "PdGaSb", "space_group": "P4_2/mmc", "property": "Mössbauer parameters", "of": {"nucleus": "121Sb"}, "method": {"name": "r²SCAN", "program": "dft", "known_error": "In our tests its isomer shifts missed 16 measured ones by 0.5 mm/s on average, and its quadrupole couplings missed 83 measured ones of various elements, three of them Sb's, by 10% in the median."}, "notes": ["The parameters are for atoms at rest. Velocities are for the γ ray of 37.13 keV. The coupling is eQVzz, for the ground level's tabulated quadrupole moment Q of −543 mb (Stone, IAEA, INDC(NDS)-0833, 2021).", "The isomer shift is against InSb, from the density at the nucleus by a straight line that is fitted to the measured shifts of 16 sites. In our tests that line put InSb itself at +0.47 mm/s, and not at zero. How well it ranks similar crystals hasn't been tested.", "Spin–orbit coupling is left out, which can move the gradients at and beside Sb. In our tests it moved some heavy elements' by next to nothing, and Bi's in Bi₂Se₃ by over half."], "caution": "Some of these results are doubtful; see the notes after them.", "structure": {"cell": {"a": 4.383, "c": 6.464}, "sites": [["Pd", "2c", 0, 0.5, 0], ["Ga", "2e", 0, 0, 0.25], ["Sb", "2f", 0.5, 0.5, 0.25]], "relaxed_in": "r²SCAN", "starting_structure": "a calculated one from the Alexandria database"}, "values": {"sites": {"Sb": {"isomer_shift_mm_per_s": -1.52, "quadrupole_coupling_mm_per_s": -2.11, "Vzz_1e21_V_per_m2": 4.82, "asymmetry": 0, "Vzz_axis": "along c"}}}, "ground_state": {"method": "r²SCAN", "program": "dft", "energy_above_hull_meV_per_atom": 144, "magnetic_order": "none"}, "notes_on_the_results": {"notes": ["At Sb, a coarser mesh of k-points changes the quadrupole coupling by 0.12 mm/s.", "By Löwdin's projections, Sb's valence shell holds 1.63 s and 3.15 p electrons, of which the p orbital along the axis of Vzz holds 1.04 electrons, and the two across it 1.06 each on average. These counts move charge from anions to cations, so they compare only between sites with like neighbours, and to about 0.03 electron. In our tests an imbalance of under 0.2 electron followed the gradient poorly. In a few test crystals an s electron was worth about −19 mm/s of shift, and a p electron +1."]}, "run_times": {"this_property": ["r²SCAN single point with electric field gradients (6 atoms, 3,042 k-points): 9 s on 16 vCPUs (Intel Xeon).", "r²SCAN single point with electric field gradients (6 atoms, 1,536 k-points): 30 s on 4 vCPUs (Intel Xeon).", "r²SCAN single point (6 atoms, 720 k-points): 23 s on 4 vCPUs (Intel Xeon).", "Together these used 5.9 vCPU-minutes."]}}